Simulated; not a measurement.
{"formula": "Ba2NiPuO6", "space_group": "Fm-3m", "property": "magnetic ground state among collinear orders", "method": {"name": "r²SCAN+U (U = 2.4 eV on Ni and 1 eV on Pu)", "program": "dft", "known_error": "On oxides and halides with a U in our tests, it told rightly whether a magnet has a net moment or is an antiferromagnet in 158 of 184, missed measured ordered moments by 0.3 μB on average, and gave an order to 10 of 11 that really have none."}, "notes": ["The moments are spins alone, and a site's is that within a sphere whose radius is about 0.4 of its atom's shortest bond.", "The values with spin–orbit coupling rest on a further run, with no atom moved and the spins started along c. All the others leave it out. A small change in an actinide's spin doesn't show that the coupling matters little.", "The moments on plutonium are the spins alone, without the orbital moment, which opposes the spin and is usually as large or larger. The real moments on plutonium, and their order, may be quite different, or they may vanish.", "In our tests on oxides, the gap in r²SCAN with a U missed measured ones by 0.5 eV on average, and was about as often too wide as too narrow."], "caution": "Some of these results are doubtful; see the notes after them.", "values": {"magnetic_order": "ferromagnetic", "kind_of_order_is_decided_in_this_method": true, "net_moment_μB_per_formula_unit": 4.0, "magnetisation_T": 0.33, "site_moments_μB": {"Ni": 1.61, "Pu": 2.34, "O": -0.07}, "with_spin_orbit": {"sizes_of_spin_moments_μB": {"Ni": 1.62, "Pu": 2.16}, "net_spin_moment_μB_per_formula_unit": 3.88}, "without_it_on_the_same_k_points": {"sizes_of_spin_moments_μB": {"Ni": 1.61, "Pu": 2.34}, "net_spin_moment_μB_per_formula_unit": 4.0}, "list_of_orders": [{"order": "parallel spins", "energy_meV_per_magnetic_atom": 0}, {"order": "spins opposed in 1/6 of the Ni–Pu pairs at 4.15 Å and 1/3 of the Ni–Ni pairs at 5.85 Å", "energy_meV_per_magnetic_atom": 25}, {"order": "spins opposed in 1/3 of the Ni–Pu pairs at 4.15 Å and 2/3 of the Ni–Ni pairs at 5.85 Å", "energy_meV_per_magnetic_atom": 42}, {"order": "Ni opposed to Pu (spins opposed in all of the Ni–Pu pairs at 4.15 Å and none of the Ni–Ni pairs at 5.85 Å)", "energy_meV_per_magnetic_atom": 161}]}, "structure": {"cell": {"a": 8.292}, "sites": [["Ba", "8c", 0.25, 0.25, 0.25], ["Ni", "4a", 0, 0, 0], ["Pu", "4b", 0.5, 0.5, 0.5], ["O", "24e", 0.2502, 0, 0]], "relaxed_in": "r²SCAN+U (U = 2.4 eV on Ni and 1 eV on Pu)", "starting_structure": "a calculated one from the Alexandria database"}, "ground_state": {"method": "r²SCAN+U", "program": "dft", "energy_above_hull_meV_per_atom": 0}, "notes_on_the_results": {"notes": ["By their coarse meshes of k-points, the list's energies can be several meV off.", "The pairs that O bridges at over 140° are Ni–O–Pu at 4.15 Å (180°).", "This is the lowest state found from eight collinear starts. The list's distances and energies, per Ni or Pu atom, are from rougher runs with fewer k-points, on the structure relaxed from parallel spins. With the two compared states relaxed and with the full k-points, the best other state of short period (spins opposed in 1/3 of the Ni–Pu pairs at 4.15 Å and 2/3 of Ni–Ni at 5.85 Å) lies 34 meV per Ni or Pu atom higher. An order that turns over less often, as with two layers up and two down, or unevenly, as with one spin in four, lies closer to parallel spins, at +22 meV per Ni or Pu atom with the full k-points, but isn't counted as the best other state. The list leaves out further states, from +84 up.", "An order of the f orbitals strains the crystal by up to 0.5%, which is averaged out in the structure that is given.", "The electrons with a U may settle in several states, and this is the lowest that a search found in this cell. The orbitals with a U have less symmetry than the starting structure, and the atoms were free to follow. A run that starts from free atoms' orbitals, with high parallel spins, ends instead in a metal. That lies 48 meV per atom above the lowest state that a search of the orbitals finds, with both on a starting guess that a learned potential had relaxed and DFT hadn't."]}}